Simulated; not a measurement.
{"material": "amorphous SiO₂/largely crystalline HfO₂ with an oxide layer of 75% Be and 25% Ta", "family": "dipole layers between amorphous silica and largely crystalline hafnia", "design": {"dopant": "Be", "codopant": "Ta", "share": 25}, "added_cations_1e14_per_cm2": {"Be": 5.44, "Ta": 1.81}, "method": "Learned potentials made this structure. NEP89 quenched the two films, and PET-MAD relaxed them, and then, with every mass set to 25 u, melted the middle of the stack at 5000 K, held it at 3200 K for 4.5 ps, cooled it to 1400 K in 9 ps and then to 100 K, and relaxed it. r²SCAN at 500 eV (PAW, Γ point, dipole correction) then relaxed it for up to 12 steps, towards 0.12 eV/Å. Atoms tagged 0 stayed where the potentials put them, and those tagged 2 moved as one body. The undoped stacks' and crystalline oxides' values were calculated beforehand in the DFT code, with the same PAW files. A threshold shift is the vacuum step of a blank, which is the same stack with a layer of HfO₂, less this stack's.", "check_against_measurements": "This method missed its check: for six elements, differences between mean shifts were 0.32 V off, where 0.25 was allowed and predicting no change gives 0.44. That supports a large change's direction, and not its size. The other quantities are unchecked. No measured shift was compared for Be.", "limits": "There is no silicon channel, gate metal or fixed charge, and the layer was put at the interface by hand. The potentials have no explicit long-range electrostatics. PET-MAD's energies favour large dipoles more than r²SCAN's do, so it probably exaggerates differences between layers. The slab's free faces can set its gap. The melt's height is fixed by an assumed volume for each oxide, which the added thickness mostly repeats.", "note": "This is one small glass. Its step scatters from glass to glass by 0.6 to 1.2 V, depending on the layer, so only the mean of many is a prediction. A state's shares are as the DFT code divides it among the atoms, and another division would give other shares.", "zero_of_the_shifts": "The blank only adds HfO₂ to HfO₂, which should shift nothing, yet its vacuum step lies 0.26 ± 0.05 V from that of the stack with no layer, for an unknown cause. So the zero of these shifts is unsure by about that much, and those from the blank were mostly more negative than the measured ones.", "threshold_shift_of_all_cells_V": {"mean": 0.172, "standard_error": 0.075, "cells": 128, "mean_from_the_stack_with_no_layer": 0.437}, "r2SCAN": {"vacuum_step_hafnia_less_silica_eV": -2.455, "slab_gap_eV": 3.354, "highest_filled_state_shares": {"O": 0.94, "Si": 0.03, "Hf": 0.0, "Be": 0.02, "Ta": 0.0}, "lowest_empty_state_shares": {"O": 0.36, "Si": 0.0, "Hf": 0.18, "Be": 0.0, "Ta": 0.46}, "threshold_shift_V": 0.93, "largest_force_left_eV_per_angstrom": 0.115, "dopants": {"Be": {"effective_coordination_number": 3.08, "oxygen_bond_angstrom": 1.588, "share_of_its_oxygens_on_Si": 0.75, "share_of_its_oxygens_on_Hf": 0.19}, "Ta": {"effective_coordination_number": 5.37, "oxygen_bond_angstrom": 1.968, "share_of_its_oxygens_on_Si": 0.25, "share_of_its_oxygens_on_Hf": 0.75}}, "Si_O_Si_bridges": 40, "oxygens_on_one_Si": 16, "O_O_bonds": 0}, "structure_from_the_learned_potentials": {"cell_angstrom": [10.5, 10.5, 28.0], "elements": "O Si Si O O O Si O O O O Si O Si Si O Si Si O O O Si Si O O O O O O O O O Si O O O Si Si O O O Si O O O O Si O Si O Si O O O O Si O O Si Si O O Si Si O O Si O Si O O O Hf O O Hf O O Hf O O O Hf Hf Hf O O Hf O O Hf O O Hf O O O Hf O O O O O O Hf Hf O O O O O O O O O O O Hf Hf O O O O O O Hf Hf O O Hf O O Hf Hf Hf O O O O Hf O Hf Hf Hf Be Ta Be O O O O Be O Be O O Ta O O Be Be O O", "tags": "1101111001111010111110111011011110010100000000110000011001111100100100001221221122211221221112221111111221112112122212211121221222112222211112211111111111111111111", "positions_angstrom": [[1.644, 2.887, 9.873], [1.524, 8.232, 9.498], [0.545, 3.571, 8.886], [10.401, 0.053, 13.456], [7.378, 4.205, 9.77], [8.477, 4.962, 12.025], [5.09, 2.092, 11.517], [4.433, 6.752, 5.299], [5.133, 9.379, 5.795], [10.397, 8.52, 9.905], [4.862, 5.53, 9.54], [8.672, 4.93, 10.418], [9.354, 8.338, 12.823], [8.955, 9.348, 6.935], [3.871, 9.061, 11.2], [5.259, 4.156, 5.355], [8.735, 4.779, 13.59], [10.356, 7.425, 13.714], [1.314, 7.059, 12.984], [5.767, 1.148, 10.356], [5.961, 1.889, 12.902], [8.358, 6.497, 8.189], [2.8, 5.127, 15.51], [0.281, 8.216, 15.113], [3.431, 2.014, 11.607], [4.256, 7.725, 7.736], [8.739, 6.434, 9.765], [9.413, 3.357, 14.024], [6.817, 6.023, 8.113], [7.742, 10.459, 13.353], [9.593, 6.051, 14.089], [3.676, 7.739, 12.118], [5.959, 10.287, 9.483], [9.848, 2.943, 7.911], [9.446, 10.3, 8.149], [4.283, 10.229, 12.209], [4.066, 5.213, 5.733], [2.174, 3.024, 11.459], [5.896, 3.523, 7.765], [5.955, 1.586, 5.839], [10.474, 4.151, 5.622], [6.244, 3.152, 6.219], [1.408, 8.662, 7.972], [2.59, 8.597, 5.732], [10.284, 9.016, 6.01], [8.441, 7.936, 7.509], [6.543, 0.877, 14.021], [9.26, 10.446, 11.113], [6.064, 0.06, 6.453], [7.864, 3.404, 6.032], [1.165, 8.214, 6.439], [2.559, 4.74, 5.285], [1.379, 4.453, 7.788], [7.485, 9.634, 9.546], [1.022, 2.727, 12.514], [1.242, 4.994, 6.236], [0.971, 6.608, 6.268], [2.46, 6.799, 9.353], [9.13, 9.97, 12.665], [9.167, 9.681, 9.677], [5.008, 9.084, 10.034], [5.243, 3.665, 11.233], [9.262, 3.897, 6.697], [3.867, 6.323, 8.526], [2.391, 9.214, 10.444], [5.434, 0.229, 7.953], [4.122, 8.143, 6.138], [10.108, 4.3, 10.036], [6.134, 4.733, 8.826], [9.126, 5.378, 7.339], [7.634, 10.082, 6.296], [3.843, 5.244, 7.332], [4.056, 2.313, 17.259], [5.534, 7.524, 20.898], [5.533, 10.247, 20.705], [1.125, 10.171, 14.922], [9.034, 7.524, 20.897], [7.286, 5.038, 22.66], [0.166, 7.37, 17.281], [5.648, 0.874, 17.179], [9.036, 10.247, 20.705], [0.283, 2.597, 22.71], [9.034, 3.745, 22.286], [9.056, 4.725, 18.53], [0.253, 1.961, 17.182], [3.783, 5.038, 22.66], [9.032, 2.273, 20.897], [3.851, 7.314, 17.425], [3.783, 7.846, 22.712], [7.284, 2.596, 22.715], [9.019, 9.892, 18.628], [0.313, 0.828, 19.025], [0.344, 6.059, 18.957], [9.035, 8.994, 22.288], [0.285, 7.846, 22.711], [0.285, 10.288, 22.662], [5.476, 8.472, 17.104], [2.007, 4.492, 18.642], [1.962, 5.556, 16.896], [5.623, 5.886, 17.098], [7.303, 6.104, 19.011], [7.3, 0.876, 19.053], [8.985, 8.526, 17.047], [0.283, 5.038, 22.66], [2.035, 3.744, 22.286], [7.278, 7.376, 17.251], [7.446, 3.458, 18.851], [1.816, 4.923, 14.305], [7.284, 10.287, 22.662], [3.68, 0.868, 18.841], [6.714, 7.009, 15.166], [9.036, 4.998, 20.702], [3.956, 3.583, 18.797], [2.035, 10.247, 20.705], [5.535, 4.998, 20.704], [5.535, 2.273, 20.899], [8.954, 0.77, 17.155], [5.535, 3.744, 22.287], [7.284, 6.409, 21.186], [3.793, 6.473, 15.417], [8.835, 3.214, 16.725], [0.233, 8.746, 18.82], [2.035, 2.272, 20.897], [0.651, 1.772, 15.156], [3.784, 2.597, 22.713], [3.784, 1.158, 21.188], [5.714, 4.654, 18.659], [7.285, 7.846, 22.714], [2.033, 4.998, 20.703], [2.034, 8.994, 22.287], [0.169, 3.527, 18.635], [3.746, 6.069, 19.011], [0.283, 6.408, 21.186], [5.535, 8.994, 22.288], [0.283, 1.158, 21.187], [2.034, 7.524, 20.895], [3.784, 10.288, 22.663], [2.102, 2.844, 17.323], [2.065, 8.21, 17.177], [1.999, 9.847, 18.616], [3.775, 8.823, 18.914], [7.283, 1.158, 21.188], [3.784, 6.409, 21.186], [5.478, 9.921, 18.597], [4.186, 10.047, 13.693], [5.682, 5.52, 14.96], [0.304, 2.578, 13.832], [1.519, 0.229, 16.855], [5.024, 5.378, 13.273], [7.406, 4.486, 14.567], [2.735, 9.352, 14.098], [2.612, 8.029, 13.137], [9.02, 6.036, 17.036], [1.96, 5.488, 12.902], [5.292, 0.055, 14.614], [2.746, 4.599, 11.837], [7.327, 1.97, 17.409], [7.248, 8.836, 18.813], [5.877, 3.289, 17.066], [4.411, 4.697, 11.954], [8.266, 3.086, 15.141], [3.936, 3.97, 15.723], [7.295, 1.803, 15.235]]}, "structure_after_r2SCAN": {"cell_angstrom": [10.5, 10.5, 28.0], "elements": "O Si Si O O O Si O O O O Si O Si Si O Si Si O O O Si Si O O O O O O O O O Si O O O Si Si O O O Si O O O O Si O Si O Si O O O O Si O O Si Si O O Si Si O O Si O Si O O O Hf O O Hf O O Hf O O O Hf Hf Hf O O Hf O O Hf O O Hf O O O Hf O O O O O O Hf Hf O O O O O O O O O O O Hf Hf O O O O O O Hf Hf O O Hf O O Hf Hf Hf O O O O Hf O Hf Hf Hf Be Ta Be O O O O Be O Be O O Ta O O Be Be O O", "tags": "1101111001111010111110111011011110010100000000110000011001111100100100001221221122211221221112221111111221112112122212211121221222112222211112211111111111111111111", "positions_angstrom": [[1.652, 2.731, 9.713], [1.539, 8.212, 9.482], [0.545, 3.571, 8.886], [9.914, -0.035, 13.537], [7.495, 4.203, 9.633], [8.447, 4.913, 11.917], [5.211, 2.061, 11.221], [4.433, 6.752, 5.299], [5.133, 9.379, 5.795], [10.428, 8.507, 9.91], [4.875, 5.608, 9.599], [8.733, 4.931, 10.338], [9.241, 8.165, 12.658], [8.955, 9.348, 6.935], [3.966, 8.925, 11.088], [5.259, 4.156, 5.355], [8.83, 4.613, 13.423], [10.357, 7.261, 13.419], [1.282, 6.944, 12.593], [5.96, 0.983, 10.287], [6.022, 1.987, 12.656], [8.358, 6.497, 8.189], [2.927, 4.793, 15.066], [0.388, 8.013, 14.779], [3.58, 1.923, 11.379], [4.256, 7.725, 7.736], [8.783, 6.453, 9.75], [9.525, 3.181, 13.755], [6.817, 6.023, 8.113], [7.323, 10.148, 13.115], [9.716, 5.865, 13.909], [3.738, 7.575, 11.96], [6.025, 10.143, 9.395], [9.848, 2.943, 7.911], [9.446, 10.3, 8.149], [4.448, 10.078, 12.081], [4.066, 5.213, 5.733], [2.293, 2.898, 11.227], [5.896, 3.523, 7.765], [5.955, 1.586, 5.839], [10.474, 4.151, 5.622], [6.244, 3.152, 6.219], [1.408, 8.662, 7.972], [2.59, 8.597, 5.732], [10.284, 9.016, 6.01], [8.441, 7.936, 7.509], [6.388, 0.857, 13.758], [9.135, 10.357, 11.087], [6.064, 0.06, 6.453], [7.864, 3.404, 6.032], [1.165, 8.214, 6.439], [2.559, 4.74, 5.285], [1.379, 4.453, 7.788], [7.511, 9.444, 9.455], [1.191, 2.542, 12.307], [1.242, 4.994, 6.236], [0.971, 6.608, 6.268], [2.453, 6.774, 9.334], [8.831, 9.78, 12.58], [9.171, 9.61, 9.639], [5.062, 8.942, 9.909], [5.306, 3.555, 10.638], [9.262, 3.897, 6.697], [3.867, 6.323, 8.526], [2.444, 9.164, 10.436], [5.434, 0.229, 7.953], [4.122, 8.143, 6.138], [10.21, 4.331, 10.068], [6.134, 4.733, 8.826], [9.126, 5.378, 7.339], [7.634, 10.082, 6.296], [3.843, 5.244, 7.332], [4.231, 1.9, 16.643], [5.683, 7.066, 20.473], [5.681, 9.79, 20.279], [1.014, 10.037, 14.564], [9.182, 7.066, 20.471], [7.434, 4.58, 22.234], [0.298, 7.018, 16.881], [5.853, 0.493, 16.834], [9.185, 9.789, 20.28], [0.432, 2.139, 22.284], [9.182, 3.287, 21.861], [9.198, 4.354, 18.111], [0.377, 1.639, 16.861], [3.931, 4.581, 22.234], [9.18, 1.816, 20.471], [3.991, 6.913, 17.034], [3.931, 7.389, 22.286], [7.432, 2.138, 22.289], [9.152, 9.511, 18.196], [0.44, 0.425, 18.64], [0.474, 5.665, 18.534], [9.184, 8.536, 21.863], [0.433, 7.388, 22.286], [0.433, 9.831, 22.236], [5.58, 8.112, 16.668], [2.208, 4.049, 18.212], [2.158, 5.164, 16.498], [5.77, 5.526, 16.626], [7.436, 5.693, 18.582], [7.483, 0.453, 18.666], [9.104, 8.171, 16.628], [0.431, 4.581, 22.234], [2.183, 3.286, 21.861], [7.414, 7.011, 16.833], [7.563, 3.057, 18.471], [1.897, 4.786, 13.882], [7.432, 9.829, 22.236], [3.798, 0.395, 18.329], [6.846, 6.813, 14.695], [9.184, 4.54, 20.277], [4.121, 3.128, 18.296], [2.183, 9.789, 20.279], [5.683, 4.54, 20.278], [5.683, 1.815, 20.474], [9.089, 0.43, 16.744], [5.683, 3.287, 21.861], [7.432, 5.951, 20.76], [3.934, 6.137, 14.976], [8.994, 2.896, 16.393], [0.361, 8.353, 18.412], [2.183, 1.815, 20.471], [0.825, 1.61, 14.841], [3.932, 2.139, 22.287], [3.932, 0.7, 20.762], [5.816, 4.263, 18.194], [7.433, 7.388, 22.288], [2.181, 4.54, 20.278], [2.182, 8.536, 21.862], [0.33, 3.153, 18.272], [3.93, 5.617, 18.589], [0.431, 5.95, 20.76], [5.683, 8.537, 21.863], [0.431, 0.7, 20.761], [2.182, 7.067, 20.47], [3.932, 9.83, 22.237], [2.266, 2.406, 16.946], [2.216, 7.813, 16.785], [2.155, 9.441, 18.189], [3.921, 8.363, 18.538], [7.431, 0.701, 20.762], [3.932, 5.951, 20.76], [5.597, 9.506, 18.181], [4.013, 10.132, 13.481], [5.789, 5.365, 14.428], [0.418, 2.446, 13.574], [1.505, -0.173, 16.467], [5.238, 5.224, 12.707], [7.508, 4.253, 14.369], [2.628, 9.311, 13.687], [2.558, 7.929, 12.82], [9.15, 5.69, 16.637], [2.034, 5.397, 12.495], [4.934, 0.441, 14.452], [2.837, 4.502, 11.451], [7.476, 1.618, 17.064], [7.374, 8.425, 18.384], [6.008, 2.917, 16.632], [4.529, 4.742, 11.283], [8.366, 2.841, 14.844], [4.003, 3.585, 15.229], [7.391, 1.57, 14.903]]}, "run_times": ["melt and quench of 2 cells with the learned potential PET-MAD, 64 runs (163 atoms): 3,108 to 7,064 s each on 4 vCPUs (AMD EPYC).", "r²SCAN relaxation, 128 runs (163 atoms): 104 to 1,560 s each on 16 vCPUs (AMD EPYC, Intel Xeon).", "HSE06 single point, 4 runs (163 atoms): 369 to 661 s each on 16 vCPUs (AMD EPYC, Intel Xeon)."]}